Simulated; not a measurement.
{"formula": "In4Ti3Br12", "space_group": "Cm", "property": "surface energy and band edges", "of": {"face": "(1 1 -1)", "terminations": ["3 Br, with In at 0.14 Å beneath it as cut", "InBr, with Br at 0.94 Å beneath it as cut"]}, "method": {"name": "r²SCAN+U+rVV10 (U = 1.4 eV on Ti) on a slab", "program": "dft"}, "notes": ["The slab's two sides differ, so its energy and stress are their means, and any pair of numbers is in the order of the terminations.", "With a U, the d or f electrons at a face may have several states, and no other was sought.", "The slab is bare and stoichiometric. A learned potential (PET-OMat) chose its cut.", "The remaining notes are on the crystal's structure and ground state.", "In our tests on five chlorides and bromides, the gap in r²SCAN with a U was up to 1.5 eV too narrow.", "r²SCAN+U+rVV10 can choose the wrong magnetic order, or give one to a crystal that really has none.", "With a U, an order of the d orbitals can distort a crystal far more than it really does."], "caution": "Some of these results are doubtful; see the notes after them.", "values": {"mean_surface_energy_J_per_m2": null, "ionisation_energy_eV": null, "electron_affinity_eV": null}, "structure": {"cell": {"a": 12.755, "b": 7.373, "c": 13.015, "beta": 107.67}, "sites": [["In", "2a", 0, 0, 0], ["In", "2a", 0.1678, 0, 0.592], ["In", "2a", 0.3661, 0, 0.2168], ["In", "2a", 0.5978, 0, 0.8242], ["Ti", "2a", 0.6683, 0, 0.1543], ["Ti", "2a", 0.7545, 0, 0.4025], ["Ti", "2a", 0.8483, 0, 0.6638], ["Br", "2a", 0.0516, 0, 0.7786], ["Br", "2a", 0.4691, 0, 0.0314], ["Br", "2a", 0.6409, 0, 0.5419], ["Br", "2a", 0.8754, 0, 0.2713], ["Br", "4b", 0.128, 0.2511, 0.2809], ["Br", "4b", 0.2121, 0.2516, 0.0292], ["Br", "4b", 0.3056, 0.252, 0.7807], ["Br", "4b", 0.3851, 0.2557, 0.5334]], "relaxed_in": "r²SCAN+U+rVV10 (U = 1.4 eV on Ti)", "starting_structure": "a calculated one from the Materials Cloud three-dimensional crystals database, as copied in the data set Massive Atomic Diversity", "slab": {"atoms": 114, "thickness_A": 18.0, "surface_cell": {"a": 14.96, "b": 15.21, "gamma": 58.5}}}, "ground_state": {"method": "r²SCAN+U+rVV10", "program": "dft", "energy_above_hull_meV_per_atom": 3, "magnetic_order": "antiferromagnetic", "kind_of_order_is_decided_in_this_method": false}, "notes_on_the_results": {"notes": ["Those differ slightly, which adds to the error of any difference between the runs, and can by itself fail a check.", "As cut, the slab has an electric field inside, from a polar cut or from charge that passes between its sides, and it wasn't relaxed. Another termination of this face needn't have one. Such a field tilts a slab's levels, and makes its energy depend on its thickness. Its electrons may also have filled other orbitals than the crystal's, which can itself give a field. So its figures are unreliable, and none is given as a value.", "The cut breaks 4.1 In–Br (3.15 to 3.62 Å) and 1.0 Ti–Br (2.62 Å) bonds per nm², besides 5.2 In–Br (3.74 to 3.86 Å) contacts, for the two new faces together.", "The remaining notes are on the crystal's structure and ground state.", "The crystal's relaxation began in space group R-3m with 19 atoms in the primitive cell, and didn't keep that symmetry.", "The magnetic order is undecided, since the lowest states are too close to rank with confidence.", "The gap depends on the order: in r²SCAN+U+rVV10 and on the same k-points, another state, with a net moment of 2.0 μB per formula unit, has a gap that is 0.12 eV narrower."], "on_the_method": {"known_error": "None applies, since it gives no value."}}, "run_times": {"this_property": ["The learned potential PET-OMat, first guess at the structure, which DFT may not use (38 atoms): 20 s on 4 vCPUs (AMD EPYC).", "The learned potential PET-OMat, screening and relaxations of candidate slabs, 5 runs: from 2.5 min (at most 96 atoms, 1 face) to 11 min (at most 200 atoms, 7 faces) on 16 vCPUs, summing to 24 min.", "r²SCAN+U+rVV10 single point, 5 runs (spin-polarised, cell with vacuum): from 5.6 min (114 atoms, 4 k-points) to 54 min (114 atoms, 24 k-points) on 32 vCPUs (AMD EPYC), summing to 97 min.", "r²SCAN+U+rVV10 single point, 8 runs (spin-polarised): from 19 s (38 atoms, 12 k-points) to 9.7 min (76 atoms, 6 k-points, cell with vacuum) on 16 vCPUs (AMD EPYC), summing to 25 min.", "r²SCAN+U+rVV10 single point, out of memory, 2 runs (114 atoms, spin-polarised, cell with vacuum): 40 s (4 k-points) and 65 s (24 k-points) on 32 vCPUs.", "r²SCAN+U+rVV10 single point, 2 runs (114 atoms, 3 k-points, spin-polarised, cell with vacuum): 24 to 31 min each on 32 vCPUs (AMD EPYC).", "r²SCAN+U+rVV10 single point with band energies (38 atoms, 9 k-points, bands at 1 k-point, spin-polarised): 21 s on 16 vCPUs (AMD EPYC).", "HSE06 single point with band energies (38 atoms, 9 k-points, bands at 2 k-points, spin-polarised): 96 s on 32 vCPUs (AMD EPYC).", "Together these used 96 vCPU-hours.", "These runs were for 8 cuts of its faces together."]}}